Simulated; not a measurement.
{"formula": "BaBiAuTe3", "space_group": "P2_1/m", "property": "band gap", "method": {"name": "HSE06, without phonons or spin–orbit coupling, but for the values that name the coupling", "program": "dft", "known_error": "In our tests on 56 compounds of Tl, Pb or Bi, HSE06 without spin–orbit coupling missed the measured gap by 0.5 eV on average, and was usually too wide."}, "notes": ["The change that spin–orbit coupling makes to the gap is from HSE06 made self-consistent with it.", "The gap with the coupling is the one to compare with measurement.", "In our tests on 16 gaps under 4 eV, HSE06 with the coupling was 0.2 eV narrower than measured on average, and it can be 1 eV narrower in an ionic crystal.", "Coordinates of k are in the reciprocal axes of the conventional cell."], "caution": "Some of these results are doubtful; see the notes after them.", "structure": {"cell": {"a": 9.251, "b": 4.527, "c": 9.93, "beta": 102.3}, "sites": [["Ba", "2e", 0.1745, 0.25, 0.2578], ["Bi", "2e", 0.665, 0.25, 0.1468], ["Au", "2e", 0.0687, 0.25, 0.5772], ["Te", "2e", 0.1093, 0.25, 0.8765], ["Te", "2e", 0.5643, 0.25, 0.8288], ["Te", "2e", 0.7533, 0.25, 0.4698]], "relaxed_in": "r²SCAN+rVV10", "starting_structure": "a calculated one from the Alexandria database"}, "values": {"band_gap_eV": 0.95, "gap_type": "indirect", "valence_top_at": "zone-boundary point k = (0, 0, 0.5)", "conduction_bottom_at": "zone-boundary point k = (0.5, 0, 0)", "least_direct_gap_eV": 1.04, "least_direct_gap_at": "zone-boundary point k = (0.5, 0, 0)", "band_gap_with_spin_orbit_eV": 0.24, "least_direct_gap_with_spin_orbit_eV": 0.31}, "ground_state": {"method": "r²SCAN+rVV10", "program": "dft", "energy_above_hull_meV_per_atom": 49, "band_gap_eV": 0.65, "band_gap_with_spin_orbit_eV": 0.0, "magnetic_order": "none"}, "notes_on_the_results": {"notes": ["In so narrow a gap the coupling may have inverted the bands, which this calculation doesn't check."]}, "run_times": {"this_property": ["HSE06 single point with band energies (12 atoms, 48 k-points, bands at 2 k-points): 26 s on 32 vCPUs (AMD EPYC).", "HSE06 single point with band energies, 2 runs (12 atoms): 26 s (12 k-points, bands at 3 k-points) and 40 s (30 k-points, bands at 2 k-points) on 16 vCPUs (AMD EPYC).", "HSE06+SOC single point with band energies, 5 runs (12 atoms, 30 k-points): from 7.6 min (bands at 2 k-points) to 14 min (bands at 14 k-points) on 16 vCPUs (AMD EPYC), summing to 58 min.", "Together these used 16 vCPU-hours."]}}